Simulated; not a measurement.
{"formula": "Sr2ScAu3Sn4", "space_group": "P-4m2", "property": "Mössbauer parameters", "of": {"nucleus": "197Au"}, "method": {"name": "r²SCAN", "program": "dft", "known_error": "Those of linear gold(I) were 11 to 38% too small, and those of square-planar gold(III) up to 1.9 mm/s off, most of all where the measured one is near zero."}, "notes": ["Spin–orbit coupling is left out, which can move the gradients at and beside Au and Sn. In our tests it moved some heavy elements' by next to nothing, and Bi's in Bi₂Se₃ by over half.", "The line was fitted to shifts from −1.47 to +2.45 mm/s, so one outside that range may be further off.", "The remaining notes are on the crystal's structure and ground state.", "r²SCAN puts grey tin, the reference for Sn, about 0.1 eV per atom too far below white tin, the metal (against the real difference in Mehl et al., arXiv:2010.07168). So a metal's formation energy can be about 0.1 eV too high for each Sn atom, as our fit to measured intermetallics also finds, with a wide scatter. That changes its energy above the hull only where elemental Sn is a competing phase."], "values": {"sites": {"Au1": {"isomer_shift_mm_per_s": null, "quadrupole_splitting_mm_per_s": 0.38, "Vzz_1e21_V_per_m2": 3.59, "asymmetry": 0, "Vzz_axis": "along c"}, "Au2": {"isomer_shift_mm_per_s": null, "quadrupole_splitting_mm_per_s": -1.44, "Vzz_1e21_V_per_m2": -13.6, "asymmetry": 0.05, "Vzz_axis": "along c (towards a neighbouring Sn)"}}}, "structure": {"cell": {"a": 4.554, "c": 12.343}, "sites": [["Sr", "2g", 0, 0.5, 0.2553], ["Sc", "1a", 0, 0, 0], ["Au", "1b", 0.5, 0.5, 0], ["Au", "2g", 0, 0.5, 0.6386], ["Sn", "1c", 0.5, 0.5, 0.5], ["Sn", "1d", 0, 0, 0.5], ["Sn", "2g", 0, 0.5, 0.8581]], "relaxed_in": "r²SCAN", "starting_structure": "a calculated one from the Alexandria database"}, "ground_state": {"method": "r²SCAN", "program": "dft", "energy_above_hull_meV_per_atom": 94, "magnetic_order": "none"}, "notes_on_the_results": {"notes": ["The parameters are for atoms at rest. Velocities are for the γ ray of 77.3 keV. The splitting has the sign of eQVzz, for the ground level's tabulated quadrupole moment Q of +547 mb (Stone, IAEA, INDC(NDS)-0833, 2021). A site's number counts its element's sites in the structure's order.", "At Au1 the isomer shift comes out as +2.14 mm/s.", "At Au2 the isomer shift comes out as +3.20 mm/s.", "By Löwdin's projections in the DFT code, Au1's d orbitals hold 9.64 electrons, and dxy + dx²−y² − (dxz + dyz)/2 − dz² is 0.00, with z along the axis of Vzz; Au2's d orbitals hold 9.64 electrons, and dxy + dx²−y² − (dxz + dyz)/2 − dz² is 0.00, with z along the axis of Vzz. These counts move charge from anions to cations, so they compare only between sites with like neighbours, and to about 0.03 electron. A positive imbalance makes Vzz more positive, but uneven p orbitals, which aren't counted, often outweigh it.", "The isomer shift is against a source in Pt, from the density at the nucleus by a straight line that is fitted to the measured shifts of 12 sites. It misses those by nearly a fifth of their range, so the shift isn't given as a value."]}, "run_times": {"this_property": ["r²SCAN single point with electric field gradients (10 atoms, 1,568 k-points): 3.1 min on 4 vCPUs (Intel Xeon).", "r²SCAN single point with electric field gradients on a coarser k-mesh as a check (10 atoms, 726 k-points): 68 s on 4 vCPUs (Intel Xeon).", "r²SCAN single point (10 atoms, 384 k-points): 99 s on 4 vCPUs (Intel Xeon).", "Together these used 24 vCPU-minutes."]}}